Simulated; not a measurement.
{"formula": "Mo2TeSe2S", "space_group": "P3m1", "property": "orbital make-up of the electronic states", "method": {"name": "r²SCAN+rVV10, with Löwdin's projections of the states", "program": "our DFT code", "known_error": "In our tests on 61 crystals, our DFT code and VASP agreed within 0.05 eV on a centre and 1 point on a share nine times in ten, but another choice of orbitals often changes a share by 10 to 60% of itself, and typically moves a centre by 0.1 eV, or by 0.3 for an early metal's d and 0.7 for a metal's p."}, "notes": ["Our DFT code projects the states on free atoms' orbitals, made orthogonal by Löwdin's method, and our own script averages over energy, so counts and shares are approximate.", "A shell's centre is the mean energy of the middle 80% of its filled states, over all its element's atoms, and its marks are the means around their 10% and 90% points. Its count includes its share of the bonds, so a formally empty shell has one too.", "Energies are from the Fermi level, and states are counted down to −17 eV. A shell may have gaps between its marks, so its centre is a mean and needn't be a level. Weight in a distant band can pull a mark far out, and the centre too.", "Densities of states are of both spins, and are converged to about 5%, except beside narrow peaks and in dips. Those at the Fermi level are averaged over about 0.1 eV, so beside a steep edge they take in its tail.", "The rest of the states lies in shells that aren't named, such as most elements' outer s, or in no orbital, as between the atoms. Most metals' empty p shells aren't projected on, so their neighbours' counts and shares take in part of that weight.", "These states are calculated without spin–orbit coupling, which would split Se 4p and Te 5p."], "caution": "The crystal's structure or ground state is in some doubt; see the notes after the results.", "structure": {"cell": {"a": 3.324, "c": 26.439}, "sites": [["Mo", "1a", 0, 0, 0], ["Mo", "1a", 0, 0, 0.4855], ["Mo", "1b", "1/3", "2/3", 0.2386], ["Mo", "1b", "1/3", "2/3", 0.7473], ["Te", "1a", 0, 0, 0.6761], ["Te", "1a", 0, 0, 0.8185], ["Se", "1a", 0, 0, 0.1761], ["Se", "1a", 0, 0, 0.301], ["Se", "1b", "1/3", "2/3", 0.423], ["Se", "1b", "1/3", "2/3", 0.548], ["S", "1b", "1/3", "2/3", 0.0571], ["S", "1b", "1/3", "2/3", 0.9429]], "relaxed_in": "r²SCAN+rVV10", "starting_structure": "a calculated one from the Alexandria database"}, "values": {"filled_shells": {"Mo 4d": {"electrons_per_atom": 5.3, "centre_eV": -3.26, "lower_mark_eV": -7.8, "upper_mark_eV": -1.1}, "Te 5s": {"electrons_per_atom": 1.8, "centre_eV": -11.49, "lower_mark_eV": -13.1, "upper_mark_eV": -6.1}, "Te 5p": {"electrons_per_atom": 4.0, "centre_eV": -3.42, "lower_mark_eV": -6.2, "upper_mark_eV": -0.8}, "Se 4p": {"electrons_per_atom": 4.2, "centre_eV": -3.83, "lower_mark_eV": -6.0, "upper_mark_eV": -1.8}, "S 3p": {"electrons_per_atom": 4.3, "centre_eV": -4.37, "lower_mark_eV": -6.4, "upper_mark_eV": -2.3}}, "states_at_the_fermi_level_per_eV_per_atom": 0.061, "mean_states_per_eV_per_atom_in_ranges_from_the_fermi_level": {"−1.5 to 0 eV": 0.41, "−0.3 to 0 eV": 0.11, "0 to 0.3 eV": 0.034, "0 to 1.5 eV": 0.49}, "shares_at_the_fermi_level_percent": {"Te 5p": 56, "Mo 4d": 37, "S 3p": 3, "the rest": 4}, "states_at_the_fermi_level_per_eV_per_atom_of_its_element": {"Mo 4d": 0.068, "Te 5s": 0.0, "Te 5p": 0.21, "Se 4p": 0.0, "S 3p": 0.012}}, "ground_state": {"method": "r²SCAN+rVV10", "program": "our DFT code", "energy_above_hull_meV_per_atom": 43, "magnetic_order": "none"}, "notes_on_the_results": {"notes": ["Within 1.5 eV of the Fermi level the density of states, per eV and atom and averaged over about 0.1 eV, is highest (1.21) at the upper end of that range. Within 1.5 eV of the Fermi level it is lowest (0.033) at +0.10 eV.", "The remaining notes are on the crystal's structure and ground state.", "The crystal's relaxation moved far from the starting structure.", "The ground state's bands, in r²SCAN+rVV10, touch or overlap only slightly, and that functional can close a real gap."]}, "run_times": {"this_property": ["Our DFT code, r²SCAN+rVV10 single point with density of states (12 atoms, 432 k-points, 1,587-point k-mesh for the density of states): 70 s on 16 vCPUs (AMD EPYC)."]}}